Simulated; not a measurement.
{"series": "Ions by the loss of H from SiH(OMe)ₙ, in the gas", "what_changes": "the number of OMe ligands, n", "about": "These values are gathered from the members' own records, and the series may have further members that aren't given here. A pair of members is compared in the methods that have both. The methods disagree on it if two put it in opposite orders, each by more than any stated margin, and it's otherwise too close to tell if one is within that margin. Signs are counted likewise. A percentage is null where the mean size is within the margin. Agreement between methods doesn't show that they're right.", "quantities": [{"quantity": "the threshold at 0 K of dissociative attachment, with the electron on what is lost, in eV", "methods_and_checks": ["A threshold is the least energy that an electron has to bring for the parts at rest, with no barrier or resonance calculated, and a negative one means that the step gives out energy. Single points in PySCF, in a triple-zeta basis with diffuse functions (quadruple zeta for CCSD(T)), on ωB97X-D3(BJ) structures, with a shared spin–orbit shift and, unless the value is vertical, zero-point energy. A member may never have been made. Each ion has the lowest form that any start reached. Other isomers weren't searched for, and may lie lower. Thresholds of attachment aren't checked against measurements."], "members": [{"member": "e⁻ + SiH → Si + H⁻", "ωB97M-V": 2.33, "PBE0-D3(BJ)": 2.39, "r²SCAN-D4": 2.32, "B2GP-PLYP-D3(BJ)": 2.48, "CCSD(T)": 2.33}, {"member": "e⁻ + SiH(OMe) → Si(OMe) + H⁻", "ωB97M-V": 2.46, "PBE0-D3(BJ)": 2.43, "r²SCAN-D4": 2.35, "B2GP-PLYP-D3(BJ)": 2.57, "CCSD(T)": 2.46}, {"member": "e⁻ + SiH(OMe)2 → Si(OMe)2 + H⁻", "ωB97M-V": 0.79, "PBE0-D3(BJ)": 1.19, "r²SCAN-D4": 1.24, "B2GP-PLYP-D3(BJ)": 1.19, "CCSD(T)": 0.96}, {"member": "e⁻ + SiH(OMe)3 → Si(OMe)3 + H⁻", "ωB97M-V": 3.41, "PBE0-D3(BJ)": 3.33, "r²SCAN-D4": 3.22, "B2GP-PLYP-D3(BJ)": 3.53, "CCSD(T)": 3.43}], "agreement": {"margin": 0.05, "all methods": {"on_each_member's_sign": {"agree": 4, "disagree": 0}, "on_each_pair's_order": {"agree": 5, "disagree": 0, "too_close_to_tell": 1}}, "PBE0-D3(BJ) against ωB97M-V": {"on_each_member's_sign": {"agree": 4, "disagree": 0}, "on_each_pair's_order": {"agree": 5, "disagree": 0, "too_close_to_tell": 1}, "mean_difference": 0.0875, "mean_absolute_difference_as_percent_of_the_mean_size": 6.3, "mean_absolute_difference_in_changes_between_members_as_percent_of_their_mean_size": 19.1}, "r²SCAN-D4 against ωB97M-V": {"on_each_member's_sign": {"agree": 4, "disagree": 0}, "on_each_pair's_order": {"agree": 5, "disagree": 0, "too_close_to_tell": 1}, "mean_difference": 0.035, "mean_absolute_difference_as_percent_of_the_mean_size": 8.5, "mean_absolute_difference_in_changes_between_members_as_percent_of_their_mean_size": 25.3}, "B2GP-PLYP-D3(BJ) against ωB97M-V": {"on_each_member's_sign": {"agree": 4, "disagree": 0}, "on_each_pair's_order": {"agree": 6, "disagree": 0}, "mean_difference": 0.195, "mean_absolute_difference_as_percent_of_the_mean_size": 8.7, "mean_absolute_difference_in_changes_between_members_as_percent_of_their_mean_size": 11.3}, "CCSD(T) against ωB97M-V": {"on_each_member's_sign": {"agree": 4, "disagree": 0}, "on_each_pair's_order": {"agree": 6, "disagree": 0}, "mean_difference": 0.0475, "mean_absolute_difference_as_percent_of_the_mean_size": 2.1, "mean_absolute_difference_in_changes_between_members_as_percent_of_their_mean_size": 6.6}}}, {"quantity": "the threshold at 0 K of dissociative ionisation, in eV", "methods_and_checks": ["A threshold is the least energy that an electron has to bring for the parts at rest, with no barrier or resonance calculated, and a negative one means that the step gives out energy. Single points in PySCF, in a triple-zeta basis with diffuse functions (quadruple zeta for CCSD(T)), on ωB97X-D3(BJ) structures, with a shared spin–orbit shift and, unless the value is vertical, zero-point energy. A member may never have been made. Each ion has the lowest form that any start reached. Other isomers weren't searched for, and may lie lower. The check that follows covers only the members that are marked as within it. On 16 measured thresholds of dissociative ionisation (of halomethanes, three hydrides and three carbonyls), ωB97M-V is off by a mean of 0.25 eV (2.1%), which passes the limit of 3% that was set beforehand, as do its trends."], "members": [{"member": "e⁻ + SiH → Si⁺ + H + 2 e⁻", "ωB97M-V": 10.99, "PBE0-D3(BJ)": 11.17, "r²SCAN-D4": 11.3, "B2GP-PLYP-D3(BJ)": 10.99, "CCSD(T)": 11.16}, {"member": "e⁻ + SiH(OMe) → Si(OMe)⁺ + H + 2 e⁻", "ωB97M-V": 9.25, "PBE0-D3(BJ)": 9.37, "r²SCAN-D4": 9.41, "B2GP-PLYP-D3(BJ)": 9.23, "CCSD(T)": 9.39}, {"member": "e⁻ + SiH(OMe)2 → Si(OMe)2⁺ + H + 2 e⁻", "ωB97M-V": 10.15, "PBE0-D3(BJ)": 10.2, "r²SCAN-D4": 10.19, "B2GP-PLYP-D3(BJ)": 10.12, "CCSD(T)": 10.28}, {"member": "e⁻ + SiH(OMe)3 → Si(OMe)3⁺ + H + 2 e⁻", "ωB97M-V": 10.12, "PBE0-D3(BJ)": 10.08, "r²SCAN-D4": 10.11, "B2GP-PLYP-D3(BJ)": 10.02, "CCSD(T)": 10.18}], "agreement": {"margin": 0.05, "all methods": {"on_each_member's_sign": {"agree": 4, "disagree": 0}, "on_each_pair's_order": {"agree": 5, "disagree": 0, "too_close_to_tell": 1}}, "PBE0-D3(BJ) against ωB97M-V": {"on_each_member's_sign": {"agree": 4, "disagree": 0}, "on_each_pair's_order": {"agree": 5, "disagree": 0, "too_close_to_tell": 1}, "mean_difference": 0.0775, "mean_absolute_difference_as_percent_of_the_mean_size": 1.0, "mean_absolute_difference_in_changes_between_members_as_percent_of_their_mean_size": 13.9}, "r²SCAN-D4 against ωB97M-V": {"on_each_member's_sign": {"agree": 4, "disagree": 0}, "on_each_pair's_order": {"agree": 5, "disagree": 0, "too_close_to_tell": 1}, "mean_difference": 0.125, "mean_absolute_difference_as_percent_of_the_mean_size": 1.3, "mean_absolute_difference_in_changes_between_members_as_percent_of_their_mean_size": 20.6}, "B2GP-PLYP-D3(BJ) against ωB97M-V": {"on_each_member's_sign": {"agree": 4, "disagree": 0}, "on_each_pair's_order": {"agree": 5, "disagree": 0, "too_close_to_tell": 1}, "mean_difference": -0.0375, "mean_absolute_difference_as_percent_of_the_mean_size": 0.4, "mean_absolute_difference_in_changes_between_members_as_percent_of_their_mean_size": 5.9}, "CCSD(T) against ωB97M-V": {"on_each_member's_sign": {"agree": 4, "disagree": 0}, "on_each_pair's_order": {"agree": 5, "disagree": 0, "too_close_to_tell": 1}, "mean_difference": 0.125, "mean_absolute_difference_as_percent_of_the_mean_size": 1.2, "mean_absolute_difference_in_changes_between_members_as_percent_of_their_mean_size": 6.5}}}, {"quantity": "the threshold at 0 K of dissociative attachment, with the electron on what remains, in eV", "methods_and_checks": ["A threshold is the least energy that an electron has to bring for the parts at rest, with no barrier or resonance calculated, and a negative one means that the step gives out energy. Single points in PySCF, in a triple-zeta basis with diffuse functions (quadruple zeta for CCSD(T)), on ωB97X-D3(BJ) structures, with a shared spin–orbit shift and, unless the value is vertical, zero-point energy. A member may never have been made. Each ion has the lowest form that any start reached. Other isomers weren't searched for, and may lie lower. Thresholds of attachment aren't checked against measurements."], "members": [{"member": "e⁻ + SiH → Si⁻ + H", "ωB97M-V": 1.82, "PBE0-D3(BJ)": 1.53, "r²SCAN-D4": 1.48, "B2GP-PLYP-D3(BJ)": 1.73, "CCSD(T)": 1.64}, {"member": "e⁻ + SiH(OMe) → Si(OMe)⁻ + H", "ωB97M-V": 2.86, "PBE0-D3(BJ)": 2.45, "r²SCAN-D4": 2.4, "B2GP-PLYP-D3(BJ)": 2.69, "CCSD(T)": 2.72}, {"member": "e⁻ + SiH(OMe)3 → Si(OMe)3⁻ + H", "ωB97M-V": 2.64, "PBE0-D3(BJ)": 2.61, "r²SCAN-D4": 2.67, "B2GP-PLYP-D3(BJ)": 2.75, "CCSD(T)": 2.72}], "agreement": {"margin": 0.05, "all methods": {"on_each_member's_sign": {"agree": 3, "disagree": 0}, "on_each_pair's_order": {"agree": 2, "disagree": 1}}, "PBE0-D3(BJ) against ωB97M-V": {"on_each_member's_sign": {"agree": 3, "disagree": 0}, "on_each_pair's_order": {"agree": 2, "disagree": 1}, "mean_difference": -0.243, "mean_absolute_difference_as_percent_of_the_mean_size": 10.0, "mean_absolute_difference_in_changes_between_members_as_percent_of_their_mean_size": 36.5}, "r²SCAN-D4 against ωB97M-V": {"on_each_member's_sign": {"agree": 3, "disagree": 0}, "on_each_pair's_order": {"agree": 2, "disagree": 1}, "mean_difference": -0.257, "mean_absolute_difference_as_percent_of_the_mean_size": 11.3, "mean_absolute_difference_in_changes_between_members_as_percent_of_their_mean_size": 47.1}, "B2GP-PLYP-D3(BJ) against ωB97M-V": {"on_each_member's_sign": {"agree": 3, "disagree": 0}, "on_each_pair's_order": {"agree": 2, "disagree": 1}, "mean_difference": -0.05, "mean_absolute_difference_as_percent_of_the_mean_size": 5.1, "mean_absolute_difference_in_changes_between_members_as_percent_of_their_mean_size": 26.9}, "CCSD(T) against ωB97M-V": {"on_each_member's_sign": {"agree": 3, "disagree": 0}, "on_each_pair's_order": {"agree": 2, "disagree": 0, "too_close_to_tell": 1}, "mean_difference": -0.08, "mean_absolute_difference_as_percent_of_the_mean_size": 5.5, "mean_absolute_difference_in_changes_between_members_as_percent_of_their_mean_size": 25.0}}}]}